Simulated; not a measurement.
{"material": "Pmc2₁ AlGaN₂(100) on P4₂/mnm MoO₂(101)", "what": "A dielectric film's permittivity, and the inverse capacitance of its ideal interface, calculated in r²SCAN+rVV10", "check_against_measurements": "The interface capacitance from this method failed its check against measurements, so it is only an ideal, abrupt interface's and shouldn't be taken for a real device's. On six measured capacitors it did worse than guessing, being about 60 m²/F too low for two of amorphous Al₂O₃, for which sapphire stood in, and from 7 too low to 9 too high for the others. The permittivities were far better than guessing, but also missed the bars that were set beforehand: the static one through a few crystals with soft modes, and the electronic one narrowly.", "cell": {"method": "Both lattices are from r²SCAN+rVV10 in VASP, and the electrode is strained to fit the film. This is the pair's smallest fit, whose faces needn't be those that would grow. The learned potential PET-MAD, with D3's dispersion, relaxed 32 placings and chose the endings and how the two lie. r²SCAN+rVV10 in our DFT code then relaxed the stack to 0.01 eV/Å, within any symmetry that it nearly had, and with the electrode's last 3 Å held where that potential left it. The DFT runs have no spin. It wasn't searched for unstable modes, and nothing tests whether the two would react.", "film": {"bulk_lattice_lengths_A": [3.141, 5.435, 5.088], "atoms": 56, "thickness_between_outer_atoms_A": 20.4, "plane_at_the_interface_before_relaxing": "2 Al and 2 N"}, "electrode": {"bulk_lattice_lengths_A": [4.912, 4.912, 2.706], "atoms": 30, "thickness_between_outer_atoms_A": 10.8, "plane_at_the_interface_before_relaxing": "2 O", "strain_in_the_plane": "+3.6% and −3.1%"}, "shortest_distance_across": "1.78 Å, from the electrode's O to the film's Al"}, "warnings": ["The film is one ordered cell that stands in for an alloy, and its face is named on that cell's axes."], "definitions": "The permittivity is along the film's normal. For a film of thickness t, 1/C per area is t/(ε ε₀) plus this one interface's inverse capacitance, and a capacitor's other interface adds its own. t counts from where the film would begin if all its atoms had the density of its middle, and each Å by which that plane is moved into the film adds 11.29/ε m²/F. A negative value only means that the film acts thinner than t. The added oxide thickness is the same quantity in Å of SiO₂. The electrode's imperfect screening is included. A small part of that, the Fermi level's rise within its bands, was worked out from its levels outside the program. Here t counts from 0.37 Å above the electrode's highest atom. Our DFT code's own output counts t from the input's dielectric_boundary, midway between the two sides, and lacks that small part, so it prints another value.", "with_relaxed_ions": {"method": "r²SCAN+rVV10, on 5×5 k-points with 0.15 eV of Gaussian smearing. A charged sheet over the film draws in 3×10¹² electrons per cm², and the values come from a straight line through the potential's change in the film. The ions relax in its field, at 0 K, with the film free along its normal and in shear but clamped in its plane. Constant forces cancel those that the first relaxation left.", "program": "Our DFT code (PAW, 500 eV)", "known_error": "The permittivity was a median of 4% from measurements at room temperature, on 39 crystals, but four of the five measured above 30 came out 18 to 110% too high. The inverse capacitance failed its check, and in trials on about 40 stacks a thicker film, a tighter relaxation or an electrode's finer k-mesh moved it by up to 0.8 m²/F, but for one that then fell into another structure.", "errors_from_the_lines_bend_and_any_leak_alone": {"permittivity": 0.03, "inverse_capacitance_m2_per_F": 0.04}, "static_permittivity": 8.74, "inverse_interface_capacitance_m2_per_F": -0.6, "added_oxide_thickness_A": -0.2}, "with_frozen_ions": {"method": "r²SCAN+rVV10, on 5×5 k-points with 0.15 eV of Gaussian smearing. A charged sheet over the film draws in 3×10¹² electrons per cm², and the values come from a straight line through the potential's change in the film. The ions are frozen.", "program": "Our DFT code (PAW, 500 eV)", "known_error": "The permittivity was 5% too high on average, against 36 measured crystals. This inverse capacitance wasn't compared with measurements. A k-mesh twice as fine moved it by up to 0.3 m²/F on ten electrodes. VASP repeated it within 0.5 on five of the six stacks that had a value in both codes.", "errors_from_the_lines_bend_and_any_leak_alone": {"permittivity": 0.02, "inverse_capacitance_m2_per_F": 0.1}, "electronic_permittivity": 4.75, "inverse_interface_capacitance_m2_per_F": 0.4, "added_oxide_thickness_A": 0.2}, "bulk_crystal": {"method": "The dielectric response of the film's bulk crystal in r²SCAN+rVV10, along the film's normal, at 0 K and in a fixed cell", "program": "our DFT code", "known_error": "Against measurements, the electronic value was 5% too high on average (41 crystals). The static one was a median of 5% off (43), but up to 60% too high where a mode is soft, and over three times too high in rutile.", "pressure_at_this_lattice_GPa": -0.4, "static_permittivity": 8.63, "electronic_permittivity": 4.74}, "structure": {"about": "As relaxed above. The first 56 atoms are the film's.", "cell_in_the_plane_A": [[5.088, 0.0], [0.0, 5.435]], "symbols": "Ga Ga N N Al Al N N Ga Ga N N Al Al N N Ga Ga N N Al Al N N Ga Ga N N Al Al N N Ga Ga N N Al Al N N Ga Ga N N Al Al N N Ga Ga N N Al Al N N O O Mo Mo O O O O Mo Mo O O O O Mo Mo O O O O Mo Mo O O O O Mo Mo O O", "positions_A": "5.13 5.04 38.16; 2.59 1.11 38.16; 3.32 4.85 38.32; 0.77 1.29 38.32; 2.70 3.96 36.82; 0.16 2.19 36.82; 0.82 3.94 36.79; 3.36 2.21 36.79; 5.24 4.88 35.20; 2.69 1.26 35.20; 3.28 4.84 35.21; 0.73 1.31 35.21; 2.70 3.97 33.64; 5.24 2.17 33.64; 0.80 3.94 33.64; 3.35 2.21 33.64; 5.24 4.88 32.07; 2.69 1.27 32.07; 3.28 4.85 32.07; 0.73 1.30 32.07; 2.70 3.98 30.50; 5.24 2.17 30.50; 0.80 3.94 30.50; 3.35 2.21 30.50; 5.24 4.88 28.93; 2.69 1.27 28.93; 3.28 4.85 28.93; 0.74 1.30 28.93; 2.70 3.98 27.36; 5.24 2.18 27.36; 0.81 3.94 27.36; 3.35 2.21 27.36; 5.24 4.88 25.79; 2.69 1.27 25.79; 3.28 4.85 25.79; 0.74 1.30 25.80; 2.70 3.98 24.22; 5.24 2.18 24.23; 0.81 3.94 24.23; 3.35 2.21 24.22; 0.15 4.88 22.66; 2.70 1.27 22.64; 3.28 4.85 22.65; 0.74 1.30 22.66; 2.70 3.97 21.08; 0.16 2.18 21.09; 0.81 3.95 21.09; 3.36 2.20 21.06; 5.23 4.89 19.53; 2.72 1.24 19.47; 3.28 4.83 19.50; 0.77 1.30 19.55; 2.67 3.88 18.01; 0.26 2.16 17.96; 0.77 3.95 18.00; 3.48 2.18 17.94; 4.33 2.82 6.00; 4.04 0.10 6.00; 3.07 1.66 6.72; 0.22 4.37 6.71; 1.46 0.48 7.14; 1.83 3.20 7.13; 4.39 3.98 8.33; 3.98 1.26 8.33; 2.86 2.85 8.87; 0.43 0.13 8.87; 1.31 1.82 9.57; 1.98 4.55 9.57; 4.53 0.13 10.68; 3.84 2.86 10.68; 2.96 4.57 11.39; 0.33 1.84 11.40; 1.39 3.46 11.90; 1.90 0.75 11.93; 4.43 1.39 13.07; 3.91 4.10 13.08; 2.88 0.31 13.57; 0.38 3.03 13.54; 1.23 4.76 14.20; 1.99 2.04 14.27; 4.75 3.03 15.50; 4.14 0.39 15.77; 3.10 2.01 15.88; 0.68 4.89 16.08; 1.29 1.17 16.79; 2.48 3.94 16.25"}, "run_times": ["structure search with the learned potential PET-MAD and D3 (86 atoms): 226 s on 16 vCPUs (AMD EPYC).", "r²SCAN+rVV10 relaxation of the stack in our DFT code (86 atoms): 296 s on 16 vCPUs (AMD EPYC).", "r²SCAN+rVV10 gating of the stack with frozen ions in our DFT code (86 atoms): 329 s on 16 vCPUs (AMD EPYC).", "r²SCAN+rVV10 gating of the stack with relaxed ions in our DFT code (86 atoms): 1,207 s on 16 vCPUs (AMD EPYC).", "r²SCAN+rVV10 dielectric response of the bulk crystal in our DFT code (8 atoms): 27 s on 16 vCPUs (AMD EPYC)."]}